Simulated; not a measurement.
{"series": "Loss of X from Zr(SiH3)X3 as a radical, in the gas", "what_changes": "the ligand X", "about": "These values are gathered from the members' own records, and the series may have further members that aren't given here. A pair of members is compared in the methods that have both. The methods disagree on it if two put it in opposite orders, each by more than any stated margin, and it's otherwise too close to tell if one is within that margin. Signs are counted likewise. A percentage is null where the mean size is within the margin. Agreement between methods doesn't show that they're right.", "quantities": [{"quantity": "the reaction's enthalpy at 298 K, in kJ/mol", "methods_and_checks": ["Single points, in Gaussian bases, on PBE0-D3(BJ) structures, with shared vibrational and spin–orbit terms. CCSD(T) is in a triple-zeta basis, with MP2's correction to quadruple zeta. A member may never have been made. The check that follows covers only the members that are marked as within it. On 30 measured transition metals' bond enthalpies (nearly all to F, Cl or methyl, and none of them to Zr or Hf), ωB97M-V is off by a mean of 18 kJ/mol (4.8%), and passes the marks that were set beforehand."], "members": [{"member": "Zr(SiH3)Cl3 (X = Cl)", "ωB97M-V": 496.9, "PBE0-D3(BJ)": 496.2, "r²SCAN-D4": 504.0, "ωB97M(2)": 499.2, "CCSD(T)": 495.3}, {"member": "Zr(SiH3)(NMe2)3 (X = NMe2, dimethylamido)", "ωB97M-V": 394.7, "PBE0-D3(BJ)": 378.8, "r²SCAN-D4": 369.0, "ωB97M(2)": 403.7, "CCSD(T)": 403.6}, {"member": "Zr(SiH3)(OMe)3 (X = OMe, methoxo)", "ωB97M-V": 493.6, "PBE0-D3(BJ)": 478.9, "r²SCAN-D4": 476.2, "ωB97M(2)": 502.2, "CCSD(T)": 505.7}], "agreement": {"margin": 4.0, "all methods": {"on_each_member's_sign": {"agree": 3, "disagree": 0}, "on_each_pair's_order": {"agree": 2, "disagree": 1}}, "PBE0-D3(BJ) against ωB97M-V": {"on_each_member's_sign": {"agree": 3, "disagree": 0}, "on_each_pair's_order": {"agree": 2, "disagree": 0, "too_close_to_tell": 1}, "mean_difference": -10.4, "mean_absolute_difference_as_percent_of_the_mean_size": 2.3, "mean_absolute_difference_in_changes_between_members_as_percent_of_their_mean_size": 14.9}, "r²SCAN-D4 against ωB97M-V": {"on_each_member's_sign": {"agree": 3, "disagree": 0}, "on_each_pair's_order": {"agree": 2, "disagree": 0, "too_close_to_tell": 1}, "mean_difference": -12.0, "mean_absolute_difference_as_percent_of_the_mean_size": 3.6, "mean_absolute_difference_in_changes_between_members_as_percent_of_their_mean_size": 32.1}, "ωB97M(2) against ωB97M-V": {"on_each_member's_sign": {"agree": 3, "disagree": 0}, "on_each_pair's_order": {"agree": 2, "disagree": 0, "too_close_to_tell": 1}, "mean_difference": 6.63, "mean_absolute_difference_as_percent_of_the_mean_size": 1.4, "mean_absolute_difference_in_changes_between_members_as_percent_of_their_mean_size": 6.6}, "CCSD(T) against ωB97M-V": {"on_each_member's_sign": {"agree": 3, "disagree": 0}, "on_each_pair's_order": {"agree": 2, "disagree": 0, "too_close_to_tell": 1}, "mean_difference": 6.47, "mean_absolute_difference_as_percent_of_the_mean_size": 1.6, "mean_absolute_difference_in_changes_between_members_as_percent_of_their_mean_size": 13.4}}}, {"quantity": "the length of the bond that breaks, in Å", "methods_and_checks": ["Relaxed in PBE0-D3(BJ), in the DFT code. On 33 measured gas-phase bond lengths, PBE0-D3(BJ) is off by a mean of 0.009 Å (0.5%), and passes the marks that were set beforehand."], "members": [{"member": "Zr(SiH3)Cl3 (X = Cl)", "PBE0-D3(BJ)": 2.315}, {"member": "Zr(SiH3)(NMe2)3 (X = NMe2, dimethylamido)", "PBE0-D3(BJ)": 2.023}, {"member": "Zr(SiH3)(OMe)3 (X = OMe, methoxo)", "PBE0-D3(BJ)": 1.909}]}]}